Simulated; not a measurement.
{"formula": "Sc3Rh3Ge2Si", "space_group": "P-62m", "property": "electric field gradients and quadrupole couplings", "method": {"name": "r²SCAN", "program": "dft", "known_error": "In our tests on 74 crystals, 83 quadrupole couplings of various elements lay typically 10% from the measured ones, and within 25% four times in five, though small ones can be far off."}, "notes": ["The gradients are for atoms at rest. Vzz is the tensor's principal value of largest size. A coupling is the size of eQVzz/h, for the isotope's tabulated quadrupole moment Q (Stone, IAEA, INDC(NDS)-0833, 2021)."], "caution": "Some of these results are doubtful; see the notes after them.", "values": {"sites": {"Sc": {"Vzz_1e21_V_per_m2": 0.52, "asymmetry": 0.67, "Vzz_axis": "along c", "isotope": "45Sc", "quadrupole_coupling_size_MHz": 2.78, "highest_NQR_line_MHz": 0.568}, "Rh": {"Vzz_1e21_V_per_m2": 2.08, "asymmetry": 0.21}, "Ge": {"Vzz_1e21_V_per_m2": -5.15, "asymmetry": 0.0, "isotope": "73Ge", "quadrupole_coupling_size_MHz": 24.4, "highest_NQR_line_MHz": 4.07}, "Si": {"Vzz_1e21_V_per_m2": -1.64, "asymmetry": 0.0}}}, "structure": {"cell": {"a": 6.683, "c": 3.74}, "sites": [["Sc", "3f", 0.4143, 0, 0], ["Rh", "3g", 0.761, 0, 0.5], ["Ge", "2d", "1/3", "2/3", 0.5], ["Si", "1a", 0, 0, 0]], "relaxed_in": "r²SCAN", "starting_structure": "a guess, made by putting other elements into another crystal's structure, and relaxing or resizing it with learned potentials"}, "ground_state": {"method": "r²SCAN", "program": "dft", "energy_above_hull_meV_per_atom": 0, "magnetic_order": "none"}, "notes_on_the_results": {"notes": ["At Rh, Ge and Si, a coarser mesh of k-points may change the gradient by up to a quarter, or by 0.04 × 10²¹ V/m² where it is small."]}, "run_times": {"this_property": ["r²SCAN single point with electric field gradients (9 atoms, 3,168 k-points): 21 s on 16 vCPUs (AMD EPYC).", "r²SCAN single point with electric field gradients (9 atoms, 1,700 k-points): 34 s on 4 vCPUs (AMD EPYC).", "Together these used 7.9 vCPU-minutes."]}}